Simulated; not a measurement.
{"material": "amorphous SiO₂", "defect": "In in place of Si", "method": "These results are calculated by density functional theory, in the hybrid HSE06 unless a key names another functional. The film is modelled by 6 periodic cells, with no surface, which were chosen from 12 for a low energy, a wide gap and few dangling bonds. First the learned potential PET-MAD-S 1.6 quenched them from the melt at about 80 K/ps, with springs to keep hot anions from pairing. r²SCAN then aged each by keeping whichever of over 100 local disturbances lowered it, and r²SCAN+rVV10 relaxed it to zero stress. Plain r²SCAN then relaxed its atoms once more. Each site is a random Si atom of a cell. The film only relaxes about the defect, and isn't melted or annealed with it, so an impurity that was there during growth may be bonded otherwise. Our plane-wave PAW DFT code relaxed each charge at fixed volume and spin, first in r²SCAN (500 eV) from distorted starts and from the neighbouring charges' structures, and then in HSE06 (450 eV) from the best of those, at the k-point (¼, ¼, ¼), with Γ too for the band edges. Spin–orbit coupling and zero-point motion are left out. Charged cells have Kumagai and Oba's correction, and vertical levels that of Gake et al., both in our own code, with the film's dielectric constants from perturbation theory in r²SCAN, at Γ in one to three of its cells.", "known_error": "In our tests, mostly on vacancies, H and main-group guests in oxides and nitrides, a site's thermodynamic level in HSE06 moved by 0.05 eV in VASP at the same structures (root mean square), by 0.2 in a cell four times as large, and by 0.2 with 60% more starts, which moved a mean of six sites by 0.1. Most hardly moved, and a few by 1 eV or more. Those starts moved HSE06's vertical levels by 0.4 eV, and formation energies in both HSE06 and r²SCAN by 0.2, apart from two sites in Si₃N₄. Where we compared them, HSE06's gaps of such cells lay from about 1.5 eV under measured ones (SiO₂ and AlN) to about 1 over (Nb₂O₅), so whether a level near an edge is in a real film's gap isn't settled.", "check_against_measurements": "In HSE06, eleven vertical levels in amorphous oxides were 0.9 eV from measured absorption, photoemission and detrapping energies (root mean square), which misses our bar of 0.6, though an absorption also has the attraction that these leave out. The error in a change was 1.2 eV, against 2.1 for predicting none. HSE06's thermodynamic levels in two silicate glasses failed against redox potentials in melts: under 80% of pairs were in order, and changes were worse than predicting none. A melt compensates each charge and these cells don't, and the errors follow the defect's charge, by about 1 eV for each unit.", "warnings": ["Some of these results are doubtful; see the notes after them."], "definitions": "A level is the Fermi level at which two relaxed charges are equal in energy, whatever barrier lies between them. A vertical level keeps the atoms of its first charge, and has no attraction between electron and hole. Each method's edges are its own highest filled and lowest empty levels of the same cell with nothing added. They can be tail states, and they and the film's own traps can lie on the miscoordinated atoms that a fast quench leaves. U is the level at which a charge gains an electron less that at which it loses one. It is given only at sites where every carrier is on or beside the defect, and the spin on the In changes in both steps with no bond between anions made or broken, so its mean needn't be the difference of the mean levels. A carrier counts as spread if under about half of it lies in a sphere of 15 atoms' volume. So small a cell can't hold a shallow, hydrogen-like state. A state with no unpaired electron is spin-restricted. Each method has its own state of each charge, which is the lowest that it found, except that one with a spread carrier has to be 0.7 eV lower to count, and one with a carrier trapped elsewhere 0.5 eV. Charges that weren't tried can be lower, as the film itself can trap further carriers. A bond is any contact within 0.45 Å of the covalent radii's sum that no third atom bridges at over 80°. Formation energies have the Fermi level at the method's own valence edge, and exchange atoms with tetragonal In and Si. They leave out what the glass itself gained, where undoing the defect shows a gain. If the In held all the change, its formal valence would be the charge plus 4. An atom's spin or share is that in its Voronoi cell.", "charges_tried": ["0", "−1", "−2"], "charges_left_out_as_too_large_for_the_cell": ["−3"], "site": "4 of 6", "place_angstrom": [2.95, 5.78, 7.85], "bonds_of_the_Si_that_was_there_in_r2scan": "O at 1.61, O at 1.61, O at 1.62, O at 1.64 Å", "the_host_cells_atoms_by_number_of_bonds_in_r2scan": {"O": {"2": 72}, "Si": {"4": 36}}, "structure_before_relaxing_made_from_the_r2scan_host": {"lattice_angstrom": [[11.41, 0.223, 0.147], [0.223, 12.046, -0.093], [0.147, -0.094, 12.041]], "positions_angstrom": {"O1": [6.45, 6.72, 9.76], "O2": [2.23, 5.91, 9.3], "O3": [4.02, 2.93, 5.45], "O4": [10.4, 8.56, 7.47], "O5": [5.74, 7.65, 3.22], "O6": [7.11, 5.96, 4.76], "O7": [0.32, 7.21, 5.34], "O8": [8.82, 6.35, 10.98], "O9": [1.37, 2.46, 5.57], "O10": [2.19, 7.84, 0.59], "O11": [10.82, 7.59, 9.81], "O12": [8.54, 3.82, 3.38], "O13": [9.56, 9.75, 0.67], "O14": [0.62, 6.13, 2.06], "O15": [2.11, 3.49, 10.1], "O16": [2.99, 0.72, 0.73], "O17": [9.32, 1.79, 11.4], "O18": [7.53, 3.39, 10.34], "O19": [2.1, 5.39, -0.1], "O20": [8.38, 8.29, 9.2], "O21": [4.98, 0.57, 4.84], "O22": [0.73, 9.84, 1.33], "O23": [10.17, 10.09, 9.67], "O24": [11.16, 5.97, 7.54], "O25": [3.62, 11.52, 2.97], "O26": [10.0, 3.88, 6.52], "O27": [7.49, 8.54, 4.92], "O28": [10.43, 8.42, 2.69], "O29": [8.2, 3.86, 0.78], "O30": [3.13, 5.92, 2.19], "O31": [2.86, -0.24, 10.22], "O32": [2.95, 11.1, 7.57], "O33": [11.42, 5.29, 10.76], "O34": [10.65, 7.32, 0.34], "O35": [8.27, 2.16, 5.46], "O36": [7.47, 8.48, 11.68], "O37": [3.11, 10.21, 0.08], "O38": [9.35, 5.94, 2.15], "O39": [6.85, 1.59, 12.06], "O40": [8.44, 2.44, 8.03], "O41": [0.8, 11.22, 8.96], "O42": [5.89, 10.27, 3.75], "O43": [2.76, 7.3, 4.4], "O44": [5.35, 11.64, 11.32], "O45": [9.19, 6.81, 5.99], "O46": [11.1, 11.71, 11.49], "O47": [2.26, 4.69, 4.49], "O48": [6.73, 4.58, 8.16], "O49": [2.59, 4.38, 7.09], "O50": [1.54, 11.88, 5.49], "O51": [7.61, 9.15, 2.22], "O52": [5.39, 0.44, 1.81], "O53": [3.8, 2.08, 2.99], "O54": [6.28, 2.6, 3.87], "O55": [11.81, 1.99, 10.95], "O56": [10.29, 11.2, 2.79], "O57": [11.46, 3.49, 8.66], "O58": [3.84, 10.42, 5.31], "O59": [6.74, 5.4, 2.25], "O60": [1.11, 9.35, 10.81], "O61": [11.14, 1.33, 4.03], "O62": [2.44, 7.03, 6.97], "O63": [10.72, 1.42, 1.46], "O64": [1.68, 9.3, 5.96], "O65": [4.7, 5.42, 4.09], "O66": [1.8, 1.4, 8.53], "O67": [9.22, 4.8, 8.84], "O68": [4.54, 5.96, 8.07], "O69": [8.6, 1.27, 3.06], "O70": [7.46, 11.13, 0.4], "O71": [6.77, 7.05, 7.12], "O72": [10.57, 1.37, 6.57], "Si73": [7.89, 2.45, 3.93], "Si74": [8.23, 4.77, 2.11], "Si75": [3.82, 0.72, 2.11], "Si76": [6.12, 0.23, 0.39], "Si77": [1.97, 6.35, 1.17], "Si78": [8.0, 2.65, 11.69], "Si79": [3.76, 11.54, 11.54], "Si80": [0.41, 1.15, 5.37], "Si81": [2.25, 11.88, 8.77], "Si82": [7.95, 3.77, 8.85], "Si83": [1.83, 7.72, 5.65], "Si84": [2.46, 10.69, 6.08], "Si85": [10.61, 7.2, 6.61], "Si86": [1.05, 2.46, 9.49], "Si87": [10.56, 6.99, 1.92], "Si88": [4.66, 11.19, 4.19], "Si89": [10.52, 4.55, 7.9], "Si90": [2.54, 3.59, 5.66], "Si91": [7.95, 9.63, 0.71], "Si92": [9.93, 8.66, 9.0], "Si93": [10.43, 6.55, 10.97], "Si94": [10.15, 0.79, 2.86], "Si95": [11.5, 10.68, 10.33], "Si96": [10.6, 9.87, 1.92], "Si97": [6.05, 6.09, 3.54], "Si98": [10.74, 1.23, 11.89], "Si99": [1.75, 9.32, 0.18], "Si100": [3.17, 5.84, 3.8], "Si101": [6.7, 8.92, 3.54], "Si102": [7.73, 7.46, 10.43], "Si103": [1.66, 4.98, 10.49], "Si104": [4.8, 2.09, 4.31], "Si105": [9.32, 2.41, 6.65], "Si106": [7.63, 7.13, 5.74], "Si107": [6.13, 6.09, 8.27], "In108": [2.95, 5.78, 7.85]}}, "gap_in_hse06_ev": 7.47, "gap_in_r2scan_ev": 6.37, "levels": [{"charges": "0/−1", "above_valence_edge_in_hse06_ev": 1.68, "below_conduction_edge_in_hse06_ev": 5.79, "above_valence_edge_in_r2scan_ev": 0.98, "notes_on_hse06": ["Here the spin changes on the atoms beside the In, and hardly on the In itself."]}, {"charges": "−1/−2", "above_valence_edge_in_hse06_ev": 8.16, "below_conduction_edge_in_hse06_ev": -0.68, "above_valence_edge_in_r2scan_ev": 7.1, "notes_on_hse06": ["Here it lies above the conduction edge, so charge −2 is at best metastable."]}], "vertical_levels": [{"from_charge": "0", "to_charge": "−1", "above_valence_edge_in_hse06_ev": 3.45, "below_conduction_edge_in_hse06_ev": 4.02}, {"from_charge": "−1", "to_charge": "0", "above_valence_edge_in_hse06_ev": 0.64, "below_conduction_edge_in_hse06_ev": 6.83}, {"from_charge": "−2", "to_charge": "−1", "above_valence_edge_in_hse06_ev": 6.34, "below_conduction_edge_in_hse06_ev": 1.13}], "states_in_hse06": [{"charge": "0", "unpaired_electrons": 1, "carriers": "on or beside the defect", "lowest_of_the_charges_tried_at_fermi_levels": "below 1.68 eV", "formation_energy_in_r2scan_ev": 7.09, "bonds_of_the_added_In": "O at 1.98, O at 1.98, O at 1.99, O at 2.20 Å", "atoms_with_most_spin": [{"atom": "O62", "spin": 0.87, "from_the_added_atom_angstrom": 2.2, "bonds": "Si at 1.68, In at 2.20 Å"}], "unpaired_electrons_tried_in_either_method": [1], "starts": {"HSE06": 3, "r²SCAN": 10}, "largest_force_ev_per_angstrom": 0.012, "relaxed_positions_of_atoms_that_moved_over_0.15_angstrom": {"O2": [2.23, 6.2, 9.96], "O7": [0.47, 7.2, 5.45], "O9": [1.27, 2.47, 5.31], "O10": [2.08, 7.73, 0.54], "O14": [0.56, 6.25, 2.31], "O15": [2.11, 3.65, 10.13], "O19": [1.9, 5.14, 0.33], "O25": [3.74, 11.43, 2.94], "O27": [7.68, 8.51, 4.86], "O30": [3.11, 6.19, 2.39], "O33": [11.34, 5.24, 10.92], "O42": [5.98, 10.25, 3.9], "O43": [2.98, 7.33, 4.73], "O45": [9.39, 6.72, 5.81], "O49": [2.34, 4.07, 7.1], "O62": [2.47, 7.42, 7.23], "O64": [1.59, 9.45, 5.93], "O66": [1.94, 1.48, 8.69], "O68": [4.77, 6.23, 7.76], "O71": [7.16, 7.1, 7.14], "Si77": [1.89, 6.36, 1.37], "Si83": [1.88, 7.89, 5.74], "Si100": [3.24, 5.9, 3.96], "Si103": [1.58, 5.03, 10.83], "Si106": [7.83, 7.11, 5.68], "Si107": [6.29, 6.18, 8.18], "In108": [2.99, 5.54, 8.26]}}, {"charge": "−1", "unpaired_electrons": 0, "lowest_of_the_charges_tried_at_fermi_levels": "above 1.68 eV", "formation_energy_in_r2scan_ev": 8.07, "correction_included_in_hse06_ev": 0.32, "bonds_of_the_added_In": "O at 1.99, O at 2.00, O at 2.00, O at 2.03 Å", "unpaired_electrons_tried_in_either_method": [0], "starts": {"HSE06": 2, "r²SCAN": 8}, "largest_force_ev_per_angstrom": 0.015, "relaxed_positions_of_atoms_that_moved_over_0.15_angstrom": {"O2": [2.27, 6.16, 9.98], "O4": [10.3, 8.43, 7.48], "O9": [1.24, 2.55, 5.35], "O10": [2.06, 7.73, 0.53], "O14": [0.55, 6.22, 2.27], "O19": [1.93, 5.12, 0.33], "O20": [8.4, 8.35, 9.35], "O25": [3.75, 11.43, 2.97], "O27": [7.68, 8.51, 4.89], "O30": [3.11, 6.21, 2.38], "O33": [11.39, 5.22, 10.94], "O42": [6.0, 10.29, 3.94], "O43": [2.9, 7.36, 4.72], "O45": [9.37, 6.68, 5.8], "O49": [2.4, 4.2, 7.1], "O50": [1.63, 12.05, 5.41], "O62": [2.13, 7.61, 7.28], "O64": [1.55, 9.52, 5.67], "O66": [1.94, 1.45, 8.66], "O68": [4.79, 6.27, 7.8], "O71": [7.18, 7.1, 7.18], "Si77": [1.89, 6.35, 1.36], "Si83": [1.8, 7.93, 5.78], "Si100": [3.2, 5.97, 3.97], "Si103": [1.64, 4.99, 10.82], "Si106": [7.82, 7.1, 5.71], "Si107": [6.28, 6.18, 8.21], "In108": [2.85, 5.92, 8.07]}}, {"charge": "−2", "unpaired_electrons": 1, "carriers": "on or beside the defect", "formation_energy_in_r2scan_ev": 15.18, "correction_included_in_hse06_ev": 1.47, "bonds_of_the_added_In": "O at 2.08, O at 2.14, O at 2.17, O at 2.19 Å", "atoms_with_most_spin": [{"atom": "In108", "spin": 0.52}, {"atom": "O68", "spin": 0.12, "from_the_added_atom_angstrom": 2.1, "bonds": "Si at 1.56, In at 2.14 Å"}, {"atom": "O2", "spin": 0.1, "from_the_added_atom_angstrom": 2.2, "bonds": "Si at 1.55, In at 2.17 Å"}], "unpaired_electrons_tried_in_either_method": [1], "starts": {"HSE06": 1, "r²SCAN": 11}, "largest_force_ev_per_angstrom": 0.021, "relaxed_positions_of_atoms_that_moved_over_0.15_angstrom": {"O1": [6.57, 6.73, 9.64], "O2": [2.19, 6.26, 10.09], "O4": [10.27, 8.4, 7.4], "O7": [0.56, 7.25, 5.41], "O9": [1.3, 2.41, 5.29], "O10": [2.06, 7.76, 0.62], "O14": [0.51, 6.26, 2.32], "O15": [2.07, 3.62, 10.3], "O19": [1.87, 5.14, 0.42], "O20": [8.42, 8.46, 9.34], "O23": [10.33, 10.09, 9.43], "O25": [3.76, 11.45, 2.97], "O27": [7.72, 8.52, 4.82], "O28": [10.25, 8.46, 2.69], "O30": [3.08, 6.25, 2.47], "O32": [3.01, 11.31, 7.55], "O33": [11.33, 5.23, 10.98], "O42": [6.0, 10.27, 3.91], "O43": [3.05, 7.29, 4.87], "O45": [9.54, 6.73, 5.53], "O46": [10.99, 11.71, 11.37], "O48": [6.81, 4.64, 8.03], "O49": [2.28, 4.13, 7.1], "O56": [10.14, 11.17, 2.69], "O61": [11.05, 1.21, 3.95], "O62": [2.26, 7.26, 7.47], "O66": [1.97, 1.53, 8.72], "O68": [5.01, 6.55, 7.42], "O71": [7.53, 7.04, 7.15], "Si77": [1.87, 6.37, 1.44], "Si83": [1.99, 7.76, 6.03], "Si85": [10.76, 7.12, 6.51], "Si86": [1.1, 2.56, 9.61], "Si100": [3.23, 5.92, 4.04], "Si103": [1.6, 5.06, 10.88], "Si106": [7.98, 7.1, 5.61], "Si107": [6.4, 6.25, 8.05], "In108": [3.28, 5.65, 8.32]}}], "notes_on_the_results": {"warnings": ["HSE06 often shares a hole between two O in silica, as at five of our six sites of Al there, where spin resonance finds it on one."]}}